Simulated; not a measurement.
{"material": "amorphous SiO₂/largely crystalline HfO₂ with an oxide layer of 50% La and 50% Sc", "family": "dipole layers between amorphous silica and largely crystalline hafnia", "design": {"dopant": "La", "codopant": "Sc", "share": 50}, "added_cations_1e14_per_cm2": {"La": 3.63, "Sc": 3.63}, "method": "Learned potentials made this structure. NEP89 quenched the two films, and PET-MAD relaxed them, and then, with every mass set to 25 u, melted the middle of the stack at 5000 K, held it at 3200 K for 4.5 ps, cooled it to 1400 K in 9 ps and then to 100 K, and relaxed it. r²SCAN at 500 eV (PAW, Γ point, dipole correction) then relaxed it for up to 12 steps, towards 0.12 eV/Å. Atoms tagged 0 stayed where the potentials put them, and those tagged 2 moved as one body. The undoped stacks' and crystalline oxides' values were calculated beforehand in the DFT code, with the same PAW files. A threshold shift is the vacuum step of a blank, which is the same stack with a layer of HfO₂, less this stack's.", "check_against_measurements": "This method missed its check: for six elements, differences between mean shifts were 0.32 V off, where 0.25 was allowed and predicting no change gives 0.44. That supports a large change's direction, and not its size. The other quantities are unchecked. Measured with Sc alone, in other stacks: −0.05 V for a whole film of its oxide, with fixed charge taken out (Adachi et al., ECS Transactions 11(4), 157, 2007).", "limits": "There is no silicon channel, gate metal or fixed charge, and the layer was put at the interface by hand. The potentials have no explicit long-range electrostatics. PET-MAD's energies favour large dipoles more than r²SCAN's do, so it probably exaggerates differences between layers. The slab's free faces can set its gap. The melt's height is fixed by an assumed volume for each oxide, which the added thickness mostly repeats.", "note": "This is one small glass. Its step scatters from glass to glass by 0.6 to 1.2 V, depending on the layer, so only the mean of many is a prediction. A state's shares are as the DFT code divides it among the atoms, and another division would give other shares.", "zero_of_the_shifts": "The blank only adds HfO₂ to HfO₂, which should shift nothing, yet its vacuum step lies 0.26 ± 0.05 V from that of the stack with no layer, for an unknown cause. So the zero of these shifts is unsure by about that much, and those from the blank were mostly more negative than the measured ones.", "threshold_shift_of_all_cells_V": {"mean": -0.437, "standard_error": 0.065, "cells": 128, "mean_from_the_stack_with_no_layer": -0.172}, "r2SCAN": {"vacuum_step_hafnia_less_silica_eV": -0.124, "slab_gap_eV": 4.277, "highest_filled_state_shares": {"O": 0.95, "Si": 0.0, "Hf": 0.04, "Sc": 0.01, "La": 0.01}, "lowest_empty_state_shares": {"O": 0.54, "Si": 0.1, "Hf": 0.16, "Sc": 0.12, "La": 0.08}, "threshold_shift_V": -0.33, "largest_force_left_eV_per_angstrom": 0.118, "dopants": {"La": {"effective_coordination_number": 6.22, "oxygen_bond_angstrom": 2.5, "share_of_its_oxygens_on_Si": 0.44, "share_of_its_oxygens_on_Hf": 0.72}, "Sc": {"effective_coordination_number": 4.96, "oxygen_bond_angstrom": 2.076, "share_of_its_oxygens_on_Si": 0.33, "share_of_its_oxygens_on_Hf": 0.67}}, "Si_O_Si_bridges": 41, "oxygens_on_one_Si": 14, "O_O_bonds": 0}, "structure_from_the_learned_potentials": {"cell_angstrom": [10.5, 10.5, 30.0], "elements": "O O Si Si Si O O O Si O O Si O O Si O Si O Si Si O O O O O Si O Si O O O O Si O Si Si O O Si O O O O Si O O O O O O Si O O Si O O O O O O Si O Si O Si Si O O O Si Si O O O O O O O Hf O O Hf O Hf O Hf Hf O Hf O Hf Hf O O Hf O O O Hf O O O O O O Hf O O Hf O O Hf O O Hf O Hf O Hf O Hf Hf Hf O Hf O Hf O O O Hf O O O O O O O O O Hf O O Hf Sc Sc O O O La O O O O La La O O Sc O O O Sc La", "tags": "11100011100110011011101000011110000000100010011110101111001111101011100022111121112122111221121122212221122111211111211112212211121212112211111211111111111111111111", "positions_angstrom": [[5.216, 9.253, 13.367], [9.732, 0.849, 10.947], [0.493, 6.473, 11.407], [5.177, 0.056, 7.224], [10.236, 8.836, 7.609], [8.065, 0.122, 8.923], [2.742, 0.79, 14.707], [1.817, 10.204, 10.868], [4.933, 3.538, 12.671], [1.141, 4.42, 8.003], [4.697, 5.555, 6.043], [2.442, 2.062, 13.752], [8.784, 9.076, 14.53], [2.021, 5.082, 5.638], [1.091, 3.98, 6.437], [1.167, 7.931, 11.449], [5.398, 8.964, 11.793], [6.965, 6.523, 7.186], [9.169, 10.141, 10.037], [4.809, 4.003, 9.687], [1.028, 6.032, 9.905], [5.476, 10.496, 8.786], [7.94, 6.962, 9.506], [4.266, 1.364, 6.824], [8.49, 2.088, 7.194], [3.159, 6.142, 6.169], [2.283, 10.496, 5.853], [5.273, 0.94, 10.063], [1.101, 5.556, 12.56], [1.334, 2.262, 10.484], [4.674, 4.466, 13.974], [9.384, 10.019, 6.813], [2.674, 8.983, 6.367], [4.204, 9.258, 6.944], [2.622, 1.268, 6.837], [8.585, 3.684, 6.85], [8.774, 4.814, 8.03], [2.877, 6.382, 7.756], [2.243, 1.008, 10.006], [6.706, 0.15, 6.617], [2.934, 7.616, 5.485], [1.292, 8.655, 7.198], [2.493, 8.896, 13.326], [8.154, 0.487, 7.345], [1.854, 2.555, 6.258], [8.53, 9.138, 11.115], [3.245, 4.448, 9.475], [5.0, 4.402, 11.283], [5.6, 2.51, 9.712], [9.471, 7.399, 7.417], [7.605, 5.3, 16.074], [7.084, 4.106, 6.259], [6.538, 7.769, 11.567], [0.168, 2.034, 11.583], [5.934, 10.483, 11.248], [7.974, 4.556, 14.691], [10.009, 3.853, 6.004], [5.543, 4.683, 8.407], [3.927, 8.593, 11.158], [9.329, 6.67, 11.59], [8.088, 7.585, 10.98], [6.391, 2.766, 12.811], [2.387, 8.925, 11.708], [2.164, 1.002, 8.396], [9.171, 7.877, 15.533], [2.068, 5.464, 8.819], [9.703, 3.296, 11.842], [3.749, 1.144, 10.471], [7.189, 1.725, 18.62], [8.352, 6.4, 8.049], [6.032, 5.204, 6.933], [10.206, 9.215, 9.19], [9.385, 3.4, 22.871], [1.879, 10.261, 22.252], [2.098, 1.85, 20.74], [4.411, 0.426, 18.068], [1.879, 5.423, 16.623], [4.94, 7.389, 18.5], [3.322, 8.661, 22.7], [10.19, 6.718, 18.714], [7.63, 4.545, 20.77], [3.484, 9.071, 18.947], [9.964, 8.745, 24.515], [5.832, 3.745, 21.364], [1.91, 1.666, 24.177], [3.091, 1.625, 22.514], [3.595, 9.268, 14.981], [5.047, 5.825, 21.43], [6.358, 0.453, 17.357], [4.139, 3.443, 22.666], [8.697, 1.482, 22.666], [0.597, 0.136, 20.548], [7.63, 9.13, 20.696], [6.821, 4.817, 23.411], [5.91, 0.051, 21.606], [1.981, 3.285, 18.753], [9.776, 7.095, 22.629], [7.223, 7.808, 24.442], [5.947, 6.681, 23.49], [7.628, 6.9, 19.203], [9.89, 10.236, 22.375], [1.515, 3.617, 22.377], [1.991, 8.713, 24.33], [6.887, 2.02, 21.834], [6.006, 1.751, 15.702], [0.636, 6.987, 24.09], [1.733, 6.876, 22.392], [4.798, 3.596, 19.623], [8.813, 5.207, 19.232], [2.323, 5.21, 20.544], [1.902, 5.092, 24.4], [3.57, 1.929, 19.148], [10.05, 1.826, 21.035], [2.109, 3.379, 14.657], [8.291, 3.268, 13.232], [2.125, 0.001, 19.153], [8.73, 5.304, 22.631], [7.792, 6.962, 15.861], [0.813, 3.496, 20.424], [8.342, 0.703, 16.44], [1.106, 6.969, 20.365], [3.034, 5.237, 22.691], [0.522, 3.449, 24.071], [5.165, 9.416, 20.029], [8.392, 8.604, 23.037], [9.906, 1.484, 24.359], [8.824, 8.637, 18.947], [10.187, 5.278, 20.866], [0.253, 1.976, 16.677], [7.39, 10.398, 23.035], [6.125, 7.605, 20.414], [9.926, 5.275, 24.412], [2.9, 8.295, 20.769], [5.407, 8.452, 22.253], [7.427, 6.952, 22.024], [5.475, 9.572, 15.906], [3.952, 6.828, 23.752], [4.318, 0.085, 22.938], [6.014, 5.241, 16.466], [7.127, 9.125, 17.856], [9.089, 1.763, 18.006], [4.564, 1.421, 20.854], [2.226, 7.361, 18.636], [0.698, 10.334, 23.965], [5.139, 3.485, 15.757], [5.823, 7.682, 16.668], [2.05, 8.994, 16.28], [10.465, 6.973, 15.205], [9.674, 0.126, 18.946], [0.071, 0.21, 15.302], [9.697, 8.596, 16.945], [3.752, 3.156, 17.088], [8.456, 4.719, 17.281], [4.14, 7.362, 15.497], [2.46, 5.822, 14.309], [6.98, 0.181, 14.157], [0.019, 8.679, 20.312], [8.84, 1.593, 13.9], [1.706, 3.385, 16.701], [3.707, 2.435, 12.771], [9.841, 3.442, 18.977], [1.024, 1.633, 12.963], [0.97, 7.339, 17.021], [3.666, 5.328, 18.538]]}, "structure_after_r2SCAN": {"cell_angstrom": [10.5, 10.5, 30.0], "elements": "O O Si Si Si O O O Si O O Si O O Si O Si O Si Si O O O O O Si O Si O O O O Si O Si Si O O Si O O O O Si O O O O O O Si O O Si O O O O O O Si O Si O Si Si O O O Si Si O O O O O O O Hf O O Hf O Hf O Hf Hf O Hf O Hf Hf O O Hf O O O Hf O O O O O O Hf O O Hf O O Hf O O Hf O Hf O Hf O Hf Hf Hf O Hf O Hf O O O Hf O O O O O O O O O Hf O O Hf Sc Sc O O O La O O O O La La O O Sc O O O Sc La", "tags": "11100011100110011011101000011110000000100010011110101111001111101011100022111121112122111221121122212221122111211111211112212211121212112211111211111111111111111111", "positions_angstrom": [[5.274, 9.438, 13.357], [9.743, 0.95, 10.906], [0.505, 6.543, 11.37], [5.177, 0.056, 7.224], [10.236, 8.836, 7.609], [8.065, 0.122, 8.923], [2.784, 1.108, 14.508], [1.803, 10.302, 10.908], [4.951, 3.84, 12.606], [1.141, 4.42, 8.003], [4.697, 5.555, 6.043], [2.44, 2.424, 13.638], [8.785, 9.57, 14.38], [2.021, 5.082, 5.638], [1.091, 3.98, 6.437], [1.271, 7.963, 11.404], [5.446, 9.086, 11.803], [6.965, 6.523, 7.186], [9.203, 10.201, 10.03], [4.807, 4.047, 9.679], [1.023, 6.07, 9.874], [5.476, 10.496, 8.786], [7.946, 6.991, 9.5], [4.266, 1.364, 6.824], [8.49, 2.088, 7.194], [3.159, 6.142, 6.169], [2.283, 10.496, 5.853], [5.27, 0.989, 10.041], [1.068, 5.626, 12.538], [1.313, 2.354, 10.378], [4.689, 4.837, 13.849], [9.384, 10.019, 6.813], [2.674, 8.983, 6.367], [4.204, 9.258, 6.944], [2.622, 1.268, 6.837], [8.585, 3.684, 6.85], [8.774, 4.814, 8.03], [2.877, 6.382, 7.756], [2.231, 1.08, 10.006], [6.706, 0.15, 6.617], [2.934, 7.616, 5.485], [1.292, 8.655, 7.198], [2.54, 8.968, 13.316], [8.154, 0.487, 7.345], [1.854, 2.555, 6.258], [8.562, 9.206, 11.105], [3.231, 4.447, 9.473], [5.087, 4.622, 11.184], [5.594, 2.559, 9.721], [9.471, 7.399, 7.417], [7.631, 5.791, 15.917], [7.084, 4.106, 6.259], [6.554, 7.867, 11.552], [0.126, 2.23, 11.476], [5.98, 10.598, 11.233], [7.943, 4.986, 14.546], [10.009, 3.853, 6.004], [5.543, 4.683, 8.407], [3.974, 8.722, 11.154], [9.349, 6.764, 11.57], [8.099, 7.664, 10.96], [6.407, 3.06, 12.773], [2.427, 9.019, 11.7], [2.164, 1.002, 8.396], [9.192, 8.366, 15.366], [2.068, 5.464, 8.819], [9.636, 3.493, 11.603], [3.746, 1.202, 10.453], [7.168, 2.311, 18.48], [8.352, 6.4, 8.049], [6.032, 5.204, 6.933], [10.206, 9.215, 9.19], [9.448, 4.041, 22.721], [1.942, 10.902, 22.102], [2.154, 2.486, 20.594], [4.422, 1.028, 17.925], [1.869, 5.932, 16.456], [5.0, 7.965, 18.424], [3.385, 9.302, 22.55], [10.248, 7.301, 18.566], [7.678, 5.175, 20.614], [3.529, 9.681, 18.809], [10.027, 9.385, 24.365], [5.888, 4.375, 21.225], [1.973, 2.307, 24.027], [3.154, 2.265, 22.364], [3.601, 9.65, 14.922], [5.115, 6.471, 21.305], [6.375, 0.977, 17.254], [4.202, 4.084, 22.516], [8.759, 2.122, 22.516], [0.64, 0.753, 20.406], [7.695, 9.756, 20.531], [6.883, 5.458, 23.261], [5.972, 0.685, 21.457], [2.027, 3.904, 18.611], [9.839, 7.735, 22.48], [7.285, 8.448, 24.292], [6.01, 7.322, 23.34], [7.687, 7.497, 19.067], [9.953, 10.877, 22.225], [1.578, 4.257, 22.227], [2.054, 9.353, 24.18], [6.946, 2.66, 21.686], [5.982, 2.201, 15.575], [0.699, 7.628, 23.94], [1.796, 7.517, 22.242], [4.844, 4.242, 19.49], [8.863, 5.804, 19.085], [2.378, 5.843, 20.381], [1.965, 5.732, 24.25], [3.632, 2.55, 19.01], [10.107, 2.45, 20.883], [2.147, 3.718, 14.576], [8.303, 3.678, 13.084], [2.175, 0.609, 19.031], [8.792, 5.945, 22.482], [7.826, 7.446, 15.689], [0.866, 4.119, 20.282], [8.344, 1.232, 16.348], [1.171, 7.58, 20.22], [3.096, 5.878, 22.541], [0.585, 4.09, 23.921], [5.239, 10.058, 19.861], [8.455, 9.245, 22.887], [9.969, 2.125, 24.209], [8.878, 9.226, 18.823], [10.233, 5.905, 20.718], [0.236, 2.524, 16.577], [7.452, 11.038, 22.885], [6.169, 8.219, 20.278], [9.989, 5.916, 24.262], [2.97, 8.918, 20.62], [5.469, 9.093, 22.103], [7.491, 7.598, 21.876], [5.452, 10.05, 15.834], [4.015, 7.468, 23.602], [4.38, 0.726, 22.788], [6.053, 5.748, 16.346], [7.166, 9.655, 17.713], [9.074, 2.366, 17.892], [4.629, 2.057, 20.708], [2.271, 7.965, 18.477], [0.761, 10.975, 23.815], [5.198, 3.965, 15.665], [5.893, 8.19, 16.606], [2.021, 9.522, 16.18], [10.483, 7.463, 15.04], [9.7, 0.729, 18.806], [0.051, 0.682, 15.291], [9.712, 9.113, 16.768], [3.792, 3.708, 16.97], [8.505, 5.254, 17.132], [4.115, 7.788, 15.564], [2.471, 6.258, 14.197], [6.945, 0.629, 14.05], [0.078, 9.288, 20.165], [8.837, 2.054, 13.817], [1.705, 3.9, 16.596], [3.693, 2.786, 12.63], [9.882, 4.031, 18.848], [1.002, 1.994, 12.877], [0.986, 7.844, 16.89], [3.707, 5.923, 18.342]]}, "run_times": ["melt and quench of 2 cells with the learned potential PET-MAD, 64 runs (164 atoms): 2,180 to 5,998 s each on 4 vCPUs (AMD EPYC, Intel Xeon).", "r²SCAN relaxation, 128 runs (164 atoms): 141 to 934 s each on 16 vCPUs (AMD EPYC, Intel Xeon).", "HSE06 single point, 4 runs (164 atoms): 595 to 769 s each on 16 vCPUs (AMD EPYC, Intel Xeon)."]}